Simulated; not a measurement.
{"formula": "CaLaNi2Al4", "space_group": "Amm2", "property": "relaxed structure and formation energy", "method": {"name": "r²SCAN", "program": "dft", "known_error": "On alloys and other crystals with few anions or none in our tests, it missed measured formation enthalpies by 0.05 eV per atom and volumes by 1.5% on average. Its competing phases and elements may have used any of our builds. Put on one zero, their energies agreed within 0.13 meV per atom in nine of ten, but about one magnetic run in fifty ended in another state."}, "notes": ["A learned potential took the relaxation's first steps, and DFT finished it. No distortion of lower symmetry was looked for, except any that an order of spins or orbitals brings, so the crystal may be unstable against one.", "The hull is built from a list of measured and predicted phases of these elements, in the same method. Most of those were relaxed by a learned potential and then loosely by DFT, which in a few left the potential's cell as it was.", "In our tests the cohesive energies of 22 transition metals missed by 0.4 eV per atom on average, and a compound carries its elements' errors in proportion.", "The states at the Fermi level are averaged over about 0.1 eV.", "A label such as Ni1 counts that element's sites, in the structure's order.", "The formation energy is relative to fcc Ca, double hcp La, ferromagnetic fcc Ni and fcc Al.", "Our list of phases has no other structure of this formula, so none was compared."], "values": {"formation_energy_eV_per_atom": -0.548, "energy_above_hull_meV_per_atom": 19, "cohesive_energy_eV_per_atom": 4.26, "band_gap_eV": 0.0, "states_at_fermi_level_per_eV_per_atom": 0.59, "unenhanced_sommerfeld_coefficient_mJ_per_K2_per_mol_of_atoms": 1.4, "density_g_per_cm3": 4.34, "volume_Å3_per_atom": 19.34, "magnetic_order": "none", "dimensions_of_bonding": 3, "is_polar": true, "nearest_neighbours_Å": {"Ni–Al": 2.45, "Ca–Ni": 2.9, "La–Ni": 2.93}, "neighbours": {"Ca": "3 Ni (1 at 2.90 and 2 at 3.23 Å), 10 Al (2 at 3.24, 4 at 3.26 and 4 at 3.45 Å) and 2 La at 3.68 Å", "La": "3 Ni (1 at 2.93 and 2 at 3.20 Å), 10 Al (6 at 3.29 and 4 at 3.44 Å) and 2 Ca at 3.68 Å", "Ni1": "6 Al (2 at 2.45 and 4 at 2.47 Å) and 3 Ca (1 at 2.90 and 2 at 3.23 Å)", "Ni2": "6 Al (2 at 2.45 and 4 at 2.50 Å) and 3 La (1 at 2.93 and 2 at 3.20 Å)", "Al1": "3 Ni (1 at 2.45 and 2 at 2.47 Å), 3 Al (1 at 2.65 and 2 at 2.72 Å), 3 Ca (1 at 3.24 and 2 at 3.45 Å) and 2 La at 3.29 Å", "Al2": "3 Ni (1 at 2.45 and 2 at 2.50 Å), 3 Al at 2.72 Å, 2 Ca at 3.26 Å and 3 La (1 at 3.29 and 2 at 3.44 Å)"}, "lowest_mixture_of_other_formulas": [{"formula": "LaNi2Al3", "space_group": "Cmcm", "share_of_atoms": 0.516, "formation_energy_eV_per_atom": -0.654, "structure_is_from": "the Materials Project"}, {"formula": "LaNi2Al5", "space_group": "Immm", "share_of_atoms": 0.312, "formation_energy_eV_per_atom": -0.636, "structure_is_from": "the Materials Project"}, {"formula": "Ca8Al3", "space_group": "P-1", "share_of_atoms": 0.172, "formation_energy_eV_per_atom": -0.185, "structure_is_from": "the Materials Project"}], "energy_above_that_mixture_meV_per_atom": 19}, "structure": {"cell": {"a": 7.041, "b": 4.063, "c": 10.819}, "sites": [["Ca", "2a", 0, 0, 0], ["La", "2b", 0.5, 0, 0.0985], ["Ni", "2a", 0, 0, 0.2682], ["Ni", "2b", 0.5, 0, 0.8276], ["Al", "4c", 0.1883, 0, 0.7264], ["Al", "4c", 0.3067, 0, 0.3749]], "relaxed_in": "r²SCAN", "before_relaxation": {"source": "a calculated one from the Open Quantum Materials Database", "space_group": "Amm2", "cell": {"a": 7.083, "b": 4.111, "c": 10.513}, "sites": [["Ca", "2a", 0, 0, 0], ["La", "2b", 0.5, 0, 0.1049], ["Ni", "2a", 0, 0, 0.2705], ["Ni", "2b", 0.5, 0, 0.8333], ["Al", "4c", 0.1889, 0, 0.7222], ["Al", "4c", 0.3033, 0, 0.385]]}}, "notes_on_the_results": {"notes": ["No lower state came from starting with parallel spins."]}, "run_times": {"relaxation_and_ground_state": ["The learned potential PET-OMat, first guess at the structure, which DFT may not use (8 atoms): 11 s on 4 vCPUs (AMD EPYC).", "r²SCAN single point, 5 runs (8 atoms): from 10 s (240 k-points, light settings) to 22 s (240 k-points, spin-polarised, light settings) on 4 vCPUs (AMD EPYC), summing to 86 s.", "r²SCAN relaxation (8 atoms, 240 k-points, 6 steps): 11 s on 16 vCPUs (AMD EPYC).", "r²SCAN single point with band energies (8 atoms, 300 k-points, bands at 244 k-points): 9 s on 16 vCPUs (AMD EPYC).", "Together these used 12 vCPU-minutes."]}}